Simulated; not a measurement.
{"title": "Br* + H* → HBr(g), at the two atoms of one dimer (Ge–Br and Ge–H) on otherwise Cl-covered Ge(001)-2×1", "sort": "recombinative desorption", "process": "epitaxy on Ge from the vapour, or its doping, pretreatment or contamination", "equation": "Br* + H* → HBr(g)", "surface": "Cl-covered Ge(001)-2×1: rows of dimers, eight to a cell. Each dangling bond bears Cl, except at the reacting site. The site is the two atoms of one dimer (Ge and Ge), of which the first bears Br and the second H. In the equation, * marks a group on the surface.", "series": [{"series": "recombinative desorption, as the reaction changes (crystal: Ge; face: (001)-2×1; cover of the other sites: Cl; site: the two atoms of one dimer)", "what_changes": "the reaction", "here": "Br* + H* → HBr(g), at the two atoms of one dimer (Ge–Br and Ge–H)"}, {"series": "recombinative desorption, as the crystal changes (reaction: Br* + H* → HBr(g); face: (001)-2×1; cover of the other sites: Cl; site: the two atoms of one dimer)", "what_changes": "the crystal", "here": "Ge, at the two atoms of one dimer (Ge–Br and Ge–H)"}, {"series": "recombinative desorption, as the cover of the other sites changes (reaction: Br* + H* → HBr(g); crystal: Ge; face: (001)-2×1; at the two atoms of one dimer (Ge–Br and Ge–H))", "what_changes": "the cover of the other sites", "here": "Cl"}, {"series": "recombinative desorption, as the site's atoms change (reaction: Br* + H* → HBr(g); crystal: Ge; face: (001)-2×1; cover of the other sites: Cl; site: the two atoms of one dimer)", "what_changes": "the site's atoms", "here": "at the two atoms of one dimer (Ge–Br and Ge–H)"}], "method": {"slab": "The slab has 7 atomic layers, and was built at the bulk's r²SCAN+rVV10 lattice constants. Its lowest two layers are held, as is the underside's ending of H. The top's reconstruction and cover were chosen, and weren't tested against others. For this record DFT relaxed all but the 64 held atoms of the slab's 160 (Ge₁₁₂H₃₃BrCl₁₄), in a periodic cell of 16.00 by 16.00 Å at 90° (2.56 nm²) that is 25 Å high.", "dft": "Plane-wave PAW DFT in our DFT code, with a cutoff of 510 eV (around which the plane waves fade out), the single k-point (0.25, 0.25), Gaussian smearing of 0.02 eV and a dipole correction. Each gas is one molecule in a box, at the same cutoff. Structures were converged on r²SCAN+rVV10's own forces, to 0.03 eV/Å unless a doubt says otherwise, by our optimiser, in which a learned potential only chooses the next point. Each energy is then a single point with a search for lower electronic states, magnetic ones included. The values in HSE06-D3(BJ), rev-vdW-DF2 and RPBE are such single points on r²SCAN+rVV10's structures, and not those methods' own minima or saddles. RPBE has no dispersion term, so can put a state that dispersion binds, as it does a large adsorbed molecule, far too high.", "search": "Paths were searched with the potential PET-MAD (PET-MAD-S 1.6, learned from r²SCAN without spin), with D3(BJ) added. From 3 choices of reacting atoms it relaxed 189 poses with the bonds half made, tried to climb from 3 of them to saddles, and drove the bonds from 20 other starts, and found 23 paths, repeats included. One of the lowest paths was then tried in DFT. Each saddle has a negative curvature in DFT, and was followed down on both sides. A lower path, or another reaction altogether, may exist.", "clusters": "A value “on a cluster” is the slab's in HSE06-D3(BJ), plus the named method's less HSE06-D3(BJ)'s on H13BrGe9, which is cut from each structure around the reacting atoms, with H on its 12 cut bonds. A gas is its own cluster. Those runs are our DFT code's, all-electron and scalar-relativistic, with the functionals in x2c-TZVPPall with added diffuse functions, and with no counterpoise correction. Whatever the cluster leaves out, such as most of a molecule's binding by dispersion, stays the hybrid's. As a test of the cut, the change from r²SCAN+rVV10 to HSE06-D3(BJ) in the barrier differs by 0.02 eV between cluster and slab, or 2% of that value.", "zero_point_terms": "They are harmonic, from the vibrations of 8 atoms at and around the reacting bonds, with all the others held. Each is for r²SCAN+rVV10's own states, and needn't suit a method whose value is between others.", "warnings": "The optimiser's points go through the program's interface for dynamics, which can warn of a trajectory's energy whenever the search jumps to an unrelated structure. A real change of electronic state at a given structure shows against its single point, and is then listed as a doubt."}, "known_errors": ["This sort of step missed our check against measurements. Against 6 measured barriers to the desorption of H₂ from Si, Ge and diamond, and of HCl and HBr from Ge, with zero-point terms added and the lowest of our mechanisms for each, r²SCAN+rVV10 was off by 0.33 eV on average (15% of their mean size), and too high in 4. On the same structures the error was 0.34 eV (15%) in HSE06-D3(BJ), 0.43 eV (19%) in rev-vdW-DF2, 0.49 eV (21%) in RPBE. Of 8 differences over 0.3 eV between those cases, r²SCAN+rVV10 had the right sign in 8, and was off by 0.63 eV (39%) on average. Most of the references rest on desorption peaks with an assumed prefactor, and are uncertain by about 15%. The largest misses, on diamond, are each for one mechanism. ", "In 94 random steps of this kind, a second search with two to four times the tries found a path more than 0.1 eV lower, or one with no barrier, in 6, where barriers averaged 1.0 eV. Six slower ones hadn't ended, and neither search can find a mechanism that wasn't among its routes.", "On our structures, mostly of non-metals, VASP's single points repeated 133 of r²SCAN+rVV10's barriers to 0.008 eV on average (1% of their mean size), and 159 reaction energies to 0.012 eV (1%). A finer k-mesh moved such values by under 0.01 eV on average (under 1%), and by 0.17 eV at most.", "Energies are electronic ones, extrapolated to no smearing, with no zero-point, thermal or entropy terms and no spin–orbit coupling. They hold for this slab and coverage, and the slab's size wasn't varied for this case."], "reacting_bonds": {"site_and_mechanism": "the two groups join and leave", "bonds_to_form": ["Br160–H159"], "bonds_to_break": ["Ge12–H159"], "pairs_that_the_search_drew_together": ["Ge12–Br160"], "bonds_free_to_break_or_stay": ["Ge11–Br160"]}, "outcome": "One saddle was found on the path. The path's largest rise is from the surface before the step to the products apart.", "values": [{"quantity": "barrier", "definition": "The energy of the saddle less that of the surface before the step.", "eV": {"r²SCAN+rVV10": 1.6, "HSE06-D3(BJ)": 1.57, "rev-vdW-DF2": 1.26, "RPBE": 1.29, "ωB97M-V on a cluster": 1.74}, "agreement": "The slab's 3 methods with dispersion span 0.34 eV, or 21% of r²SCAN+rVV10's value.", "zero_point_term_to_add_eV": {"r²SCAN+rVV10": -0.06}}, {"quantity": "reverse barrier", "definition": "The energy of the saddle less that of the path's end.", "eV": {"r²SCAN+rVV10": 0.06, "HSE06-D3(BJ)": 0.08, "rev-vdW-DF2": 0.1, "RPBE": 0.09, "ωB97M-V on a cluster": 0.21}, "agreement": "The slab's 3 methods with dispersion span 0.04 eV.", "zero_point_term_to_add_eV": {"r²SCAN+rVV10": -0.03}}, {"quantity": "largest rise", "definition": "Each method's own largest rise from one state to a later one, between the reactants and the products, among the states that it calculated. In r²SCAN+rVV10 it's from the surface before the step to the products apart.", "eV": {"r²SCAN+rVV10": 2.16, "HSE06-D3(BJ)": 2.16, "rev-vdW-DF2": 1.71, "RPBE": 1.32, "ωB97M-V on a cluster": 2.19}, "agreement": "The slab's 3 methods with dispersion span 0.45 eV, or 21% of r²SCAN+rVV10's value.", "zero_point_term_to_add_eV": {"r²SCAN+rVV10": -0.07}}, {"quantity": "reaction energy", "definition": "The energy of the products apart less that of the surface before the step. It's negative where the step releases energy. The surface after is the lowest of 3 relaxed forms.", "eV": {"r²SCAN+rVV10": 2.16, "HSE06-D3(BJ)": 2.16, "rev-vdW-DF2": 1.71, "RPBE": 1.32, "ωB97M-V on a cluster": 2.19}, "agreement": "The slab's 3 methods with dispersion agree on the sign, and span 0.45 eV, or 21% of r²SCAN+rVV10's value. RPBE, without dispersion, has the same sign as r²SCAN+rVV10.", "zero_point_term_to_add_eV": {"r²SCAN+rVV10": -0.07}}, {"quantity": "reaction energy before anything leaves", "definition": "The energy of the path's end less that of the surface before the step.", "eV": {"r²SCAN+rVV10": 1.54, "HSE06-D3(BJ)": 1.5, "rev-vdW-DF2": 1.16, "RPBE": 1.2, "ωB97M-V on a cluster": 1.53}, "agreement": "The slab's 3 methods with dispersion agree on the sign, and span 0.38 eV, or 25% of r²SCAN+rVV10's value. RPBE, without dispersion, has the same sign as r²SCAN+rVV10.", "zero_point_term_to_add_eV": {"r²SCAN+rVV10": -0.03}}, {"quantity": "desorption energy of what leaves", "definition": "The energy of the products apart less that of the path's end. It includes the surface's relaxation afterwards, and no barrier to it was searched for.", "eV": {"r²SCAN+rVV10": 0.61, "HSE06-D3(BJ)": 0.66, "rev-vdW-DF2": 0.54, "RPBE": 0.12, "ωB97M-V on a cluster": 0.65}, "agreement": "The slab's 3 methods with dispersion agree on the sign, and span 0.12 eV, or 20% of r²SCAN+rVV10's value. RPBE, without dispersion, has the same sign as r²SCAN+rVV10.", "zero_point_term_to_add_eV": {"r²SCAN+rVV10": -0.04}}], "rate_constants": {"about": "log₁₀ of rates in s⁻¹ over one saddle at one site, by harmonic transition-state theory. Each takes its method's energies, and r²SCAN+rVV10's quantum vibrations of the atoms that the zero-point terms cover, with those under 50 cm⁻¹ raised to that. The spread is that of the methods with dispersion. It isn't the whole error, since tunnelling, other paths, anharmonic motion and the other atoms' entropy are left out. None is given where a barrier is too low for the theory, or from a molecule that the method binds by under 3kT. They haven't been checked against measurements, and aren't rates of growth or etching.", "tables": [{"of": "From the surface before the step over the saddle. The products lie above this saddle, so the whole step can be far slower.", "rates": [{"celsius": 300, "log10_per_second": {"r²SCAN+rVV10": -0.7, "HSE06-D3(BJ)": -0.4, "rev-vdW-DF2": 2.3, "RPBE": 2.1, "ωB97M-V on a cluster": -1.9}, "spread_in_decades": 4.2}, {"celsius": 400, "log10_per_second": {"r²SCAN+rVV10": 1.4, "HSE06-D3(BJ)": 1.6, "rev-vdW-DF2": 3.9, "RPBE": 3.7, "ωB97M-V on a cluster": 0.3}, "spread_in_decades": 3.6}, {"celsius": 500, "log10_per_second": {"r²SCAN+rVV10": 2.9, "HSE06-D3(BJ)": 3.1, "rev-vdW-DF2": 5.1, "RPBE": 4.9, "ωB97M-V on a cluster": 2.0}, "spread_in_decades": 3.1}]}, {"of": "Backwards from the path's end over the saddle. The molecule can desorb instead, so this doesn't rank gases by how readily they react.", "rates": [{"celsius": 300, "log10_per_second": {"r²SCAN+rVV10": 11.3, "HSE06-D3(BJ)": 11.1, "rev-vdW-DF2": 10.9, "RPBE": null, "ωB97M-V on a cluster": 10.0}, "spread_in_decades": 1.3}, {"celsius": 400, "log10_per_second": {"r²SCAN+rVV10": 11.3, "HSE06-D3(BJ)": 11.2, "rev-vdW-DF2": 11.0, "RPBE": null, "ωB97M-V on a cluster": 10.2}, "spread_in_decades": 1.1}, {"celsius": 500, "log10_per_second": {"r²SCAN+rVV10": 11.3, "HSE06-D3(BJ)": 11.2, "rev-vdW-DF2": 11.1, "RPBE": null, "ωB97M-V on a cluster": 10.4}, "spread_in_decades": 0.9}]}]}, "states": {"about": "All of these are r²SCAN+rVV10's, unless a key names another method. An atom's number is its place in the cell, and a bonded neighbour is any atom within about 1.3 times the sum of the covalent radii, which at a saddle can be a mere contact. Energies count from the surface before the step, with any arriving gas far away. An imaginary wavenumber is from DFT's curvature along a direction that the optimiser's model gave, so its size is a lower limit. Stiff vibrations are the harmonic ones above 1300 cm⁻¹, of the atoms around the reacting bonds alone. Bader's charges are left out where their basins were doubtful, and on a slab with covalent bonds between like atoms, where their signs can mislead. Löwdin's are on another scale, and are too positive by the electrons that their orbitals miss, as their mean shows. A slab's gap and edges are those of the whole thin slab at its k-points, surface states and underside included, so they aren't the material's own. Those points omit Γ, so they can overstate even the slab's gap, and serve only to compare states. Where a molecule has no bound empty level, its LUMO is a state of its box. The dipole is the whole cell's, and is positive where its positive end is on top.", "in_order": [{"state": "the surface before the step", "is": "a minimum", "energy_eV": 0.0, "lengths_Å": {"Br160–H159": 3.92, "Ge12–H159": 1.53, "Ge12–Br160": 3.95, "Ge11–Br160": 2.31}, "stiff_vibrations_per_cm": [2105], "bonded_neighbours_Å": {"Ge11": "Br160 2.31, Ge23 2.45, Ge27 2.45, Ge12 2.50", "Ge12": "H159 1.53, Ge28 2.44, Ge24 2.44, Ge11 2.50", "H159": "Ge12 1.53", "Br160": "Ge11 2.31"}, "loewdin_charges_e": {"Ge11": 0.26, "Ge12": 0.13, "H159": 0.03, "Br160": -0.14, "mean of all atoms": 0.03}, "gap_eV": {"r²SCAN+rVV10": 1.75, "HSE06-D3(BJ)": 2.15}, "band_edges_from_the_vacuum_eV": {"r²SCAN+rVV10": {"highest_filled": -6.52, "lowest_empty": -4.78}, "HSE06-D3(BJ)": {"highest_filled": -6.78, "lowest_empty": -4.63}}, "dipole_e_Å": -1.93}, {"state": "the path's start", "is": "a minimum", "energy_eV": 0.0, "lengths_Å": {"Br160–H159": 3.91, "Ge12–H159": 1.53, "Ge12–Br160": 3.95, "Ge11–Br160": 2.31}}, {"state": "the saddle", "is": "a saddle", "energy_eV": 1.6, "lengths_Å": {"Br160–H159": 1.5, "Ge12–H159": 2.31, "Ge12–Br160": 3.53, "Ge11–Br160": 2.66}, "angles_deg": {"Ge12–H159–Br160": 135, "Ge11–Br160–H159": 74}, "imaginary_wavenumber_per_cm": 75, "stiff_vibrations_per_cm": [1702], "bonded_neighbours_Å": {"Ge11": "Ge23 2.44, Ge27 2.44, Ge12 2.55, Br160 2.66", "Ge12": "Ge28 2.51, Ge24 2.51, Ge11 2.55", "H159": "Br160 1.50", "Br160": "H159 1.50, Ge11 2.66"}, "loewdin_charges_e": {"Ge11": 0.2, "Ge12": -0.08, "H159": 0.18, "Br160": 0.1, "mean of all atoms": 0.03}, "gap_eV": {"r²SCAN+rVV10": 1.7, "HSE06-D3(BJ)": 2.1}, "dipole_e_Å": -1.7}, {"state": "the path's end", "is": "a minimum", "energy_eV": 1.54, "lengths_Å": {"Br160–H159": 1.43, "Ge12–H159": 3.36, "Ge12–Br160": 4.08, "Ge11–Br160": 2.74}, "stiff_vibrations_per_cm": [2527], "bonded_neighbours_Å": {"Ge11": "Ge23 2.45, Ge27 2.45, Ge12 2.57, Br160 2.74", "Ge12": "Ge28 2.53, Ge24 2.53, Ge11 2.57", "H159": "Br160 1.43", "Br160": "H159 1.43, Ge11 2.74"}, "loewdin_charges_e": {"Ge11": 0.19, "Ge12": -0.05, "H159": 0.23, "Br160": 0.14, "mean of all atoms": 0.03}, "gap_eV": {"r²SCAN+rVV10": 1.61, "HSE06-D3(BJ)": 2.01}, "dipole_e_Å": -1.57}, {"state": "the surface after the step", "is": "a minimum", "bonded_neighbours_Å": {"Ge11": "Ge12 2.53, Ge23 2.53, Ge27 2.53", "Ge12": "Ge28 2.44, Ge24 2.44, Ge11 2.53"}, "loewdin_charges_e": {"Ge11": 0.01, "Ge12": 0.26, "mean of all atoms": 0.03}, "gap_eV": {"r²SCAN+rVV10": 1.1, "HSE06-D3(BJ)": 1.51}, "band_edges_from_the_vacuum_eV": {"r²SCAN+rVV10": {"highest_filled": -6.46, "lowest_empty": -5.36}, "HSE06-D3(BJ)": {"highest_filled": -6.7, "lowest_empty": -5.19}}, "dipole_e_Å": -1.9}, {"state": "the leaving gas", "is": "a molecule of HBr", "lengths_Å": {"Br160–H159": 1.42}, "stiff_vibrations_per_cm": [2638], "bonded_neighbours_Å": {"H159": "Br160 1.42", "Br160": "H159 1.42"}, "loewdin_charges_e": {"H159": 0.22, "Br160": -0.14, "mean of all atoms": 0.04}, "homo_lumo_gap_eV": {"r²SCAN+rVV10": 6.8, "HSE06-D3(BJ)": 7.31}}]}, "structures": {"about": "Positions in Å of the reacting groups and the atoms that hold them, with the vacuum along +z. The slab is periodic in its plane, so two bonded atoms may be printed a cell apart. The minima and saddles are r²SCAN+rVV10's.", "the path's start": "Ge11 8.78 8.00 15.34; Ge12 11.28 8.00 15.38; Ge23 8.10 6.01 14.08; Ge24 11.90 6.03 14.08; Ge27 8.10 9.99 14.08; Ge28 11.90 9.97 14.08; H159 11.80 8.00 16.82; Br160 7.95 8.00 17.49", "the saddle": "Ge11 8.97 8.00 15.10; Ge12 11.44 8.00 15.74; Ge23 8.07 5.98 14.06; Ge24 11.90 6.13 14.13; Ge27 8.07 10.02 14.06; Ge28 11.90 9.87 14.13; H159 10.01 8.00 17.55; Br160 8.52 8.00 17.73", "the path's end": "Ge11 9.00 8.00 15.14; Ge12 11.48 8.00 15.83; Ge23 8.09 6.00 14.06; Ge24 11.89 6.16 14.14; Ge27 8.09 10.00 14.06; Ge28 11.89 9.84 14.14; H159 9.10 7.99 18.20; Br160 7.80 8.00 17.60"}, "run_times": ["relaxations with the learned potential PET-MAD and D3(BJ) (160 atoms): 47 s on 8 vCPUs (AMD EPYC).", "search for the step's paths with the learned potential PET-MAD and D3(BJ) (160 atoms): 3,832 s on 16 vCPUs (AMD EPYC).", "r²SCAN+rVV10 relaxation in our DFT code, with the learned potential PET-MAD choosing the steps, 4 runs (158 to 160 atoms): 121 to 510 s each on 16 vCPUs (AMD EPYC, Intel Xeon).", "r²SCAN+rVV10 single point in our DFT code, with a search for lower electronic states, 8 runs (158 to 160 atoms): 274 to 2,825 s each on 16 vCPUs (AMD EPYC, Intel Xeon).", "r²SCAN+rVV10 search for saddles and their ends in our DFT code, with the learned potential PET-MAD choosing the steps (160 atoms): 2,393 s on 16 vCPUs (Intel Xeon).", "r²SCAN+rVV10 relaxation of a molecule in our DFT code, with the learned potential PET-MAD choosing the steps (2 atoms): 14 s on 8 vCPUs (AMD EPYC).", "r²SCAN+rVV10 single point of a molecule in our DFT code, with a search for lower electronic states (2 atoms): 19 s on 8 vCPUs (AMD EPYC 9755).", "rev-vdW-DF2 single point of a molecule in our DFT code, with a search for lower electronic states (2 atoms): 18 s on 8 vCPUs (AMD EPYC 9755).", "RPBE single point of a molecule in our DFT code, with a search for lower electronic states (2 atoms): 6 s on 8 vCPUs (AMD EPYC 9755).", "HSE06-D3(BJ) single point of a molecule in our DFT code, with a search for lower electronic states (2 atoms): 17 s on 8 vCPUs (AMD EPYC 9755).", "rev-vdW-DF2 single point in our DFT code, with a search for lower electronic states (160 atoms): 194 s on 16 vCPUs (AMD EPYC).", "RPBE single point in our DFT code, with a search for lower electronic states (160 atoms): 217 s on 16 vCPUs (Intel Xeon).", "a run of our DFT code that needed more memory, 2 runs (158 to 160 atoms): 640 to 1,292 s each on 16 vCPUs (AMD EPYC 9755, Intel Xeon).", "HSE06-D3(BJ) single point in our DFT code, with a search for lower electronic states (160 atoms): 38 s on one H100.", "rev-vdW-DF2 single points on 3 structures in our DFT code, with a search for lower electronic states (160 atoms): 499 s on 16 vCPUs (AMD EPYC).", "RPBE single points on 3 structures in our DFT code, with a search for lower electronic states (160 atoms): 838 s on 16 vCPUs (Intel Xeon 6975P-C).", "HSE06-D3(BJ) single points on 3 structures in our DFT code, with a search for lower electronic states (160 atoms): 2,723 s on 32 vCPUs (AMD EPYC).", "r²SCAN+rVV10 force constants by finite differences in our DFT code, 4 runs (158 to 160 atoms): 981 to 2,712 s each on 16 vCPUs (AMD EPYC, Intel Xeon).", "r²SCAN+rVV10 force constants by finite differences in our DFT code (2 atoms): 35 s on 8 vCPUs (AMD EPYC 9755).", "single points of a molecule or a capped cluster in HSE06-D3(BJ), ωB97M-V, r²SCAN+rVV10, in a triple-zeta basis, in our DFT code, 3 runs (23 atoms): 37 to 93 s each on 16 vCPUs (AMD EPYC, Intel Xeon).", "single points of a molecule or a capped cluster in HSE06-D3(BJ), ωB97M-V, r²SCAN+rVV10, in a triple-zeta basis, in our DFT code, 2 runs (2 to 21 atoms): 2 to 59 s each on 8 vCPUs (AMD EPYC 9755)."]}